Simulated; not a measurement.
{"formula": "SrCa3Mn3TiO12", "space_group": "Amm2", "property": "orbital make-up of the electronic states", "method": {"name": "r²SCAN+U (U = 1.7 eV on Mn and 1.4 eV on Ti), with Löwdin's projections of the states", "program": "our DFT code", "known_error": "In our tests on eleven compounds of Cr to Ni, VASP's U, which acts on other orbitals than our DFT code's, gave the d states 1 to 9 points more of the valence edge, in one made the lowest empty state another band's, and moved the d states' centre up by up to 0.4 eV and the anion's p down by up to 0.6 in the five where those were compared, while another choice of orbitals often changes a share by 10 to 60% of itself."}, "notes": ["Our DFT code projects the states on free atoms' orbitals, made orthogonal by Löwdin's method, and our own script averages over energy, so counts and shares are approximate.", "A shell's centre is the mean energy of the middle 80% of its filled states, over all its element's atoms, and its marks are the means around their 10% and 90% points. Its count includes its share of the bonds, so a formally empty shell has one too.", "What a shell has below the lowest energy that is counted, as in the 2s bands of N, O and F, is left out, so its count can be short.", "Energies are from the valence-band top, and states are counted down to −12 eV. A shell may have gaps between its marks, so its centre is a mean and needn't be a level. Weight in a distant band can pull a mark far out, and the centre too.", "The U lowers the filled states of the shell that it acts on and raises the empty ones, so these figures depend on its size.", "The shares of the highest filled and the lowest empty state are means over any states that are degenerate with them. Those within 0.3 eV can differ, since a flatter band nearby can outweigh that state.", "The rest of the states lies in shells that aren't named, such as most elements' outer s, or in no orbital, as between the atoms. Most metals' empty p shells aren't projected on, so their neighbours' counts and shares take in part of that weight.", "The empty d shells of Sr and Ca are projected on for the shares, and not for the counts.", "The d shells of Sr and Ca are wide enough to take in part of the neighbours' states, so their weight in the filled states can be too high.", "The remaining notes are on the crystal's structure and ground state.", "In our tests on oxides, the gap in r²SCAN with a U missed measured ones by 0.5 eV on average, and was about as often too wide as too narrow.", "r²SCAN+U can choose the wrong magnetic order, or give one to a crystal that really has none."], "structure": {"cell": {"a": 3.781, "b": 10.675, "c": 10.683}, "sites": [["Sr", "2a", 0, 0, 0.0005], ["Ca", "2a", 0, 0, 0.4938], ["Ca", "4d", 0, 0.2461, 0.2489], ["Mn", "2b", 0.5, 0, 0.2501], ["Mn", "4e", 0.5, 0.2485, 0.4983], ["Ti", "2b", 0.5, 0, 0.7458], ["O", "2a", 0, 0, 0.2528], ["O", "2a", 0, 0, 0.7471], ["O", "4d", 0, 0.2462, 0.4987], ["O", "4e", 0.5, 0.1236, 0.3744], ["O", "4e", 0.5, 0.1265, 0.6204], ["O", "4e", 0.5, 0.1278, 0.1275], ["O", "4e", 0.5, 0.1298, 0.8741]], "relaxed_in": "r²SCAN+U (U = 1.7 eV on Mn and 1.4 eV on Ti)", "starting_structure": "a calculated one from the Materials Project"}, "values": {"filled_shells": {"Mn 3d": {"electrons_per_atom": 4.8, "centre_eV": -4.44, "lower_mark_eV": -5.8, "upper_mark_eV": -1.3}, "Ti 3d": {"electrons_per_atom": 2.0, "centre_eV": -3.74, "lower_mark_eV": -5.2, "upper_mark_eV": -1.7}, "O 2p": {"electrons_per_atom": 5.1, "centre_eV": -2.65, "lower_mark_eV": -5.3, "upper_mark_eV": -0.7}}, "shares_within_0.3_eV_of_the_valence_band_top_percent": {"O 2p": 98, "Ca 3d": 1, "the rest": 1}, "shares_within_0.3_eV_of_the_conduction_band_bottom_percent": {"Mn 3d": 79, "O 2p": 11, "the rest": 9}, "shares_of_the_highest_filled_state_percent": {"O 2p": 99}, "shares_of_the_lowest_empty_state_percent": {"Mn 3d": 85, "O 2p": 5, "the rest": 10}}, "ground_state": {"method": "r²SCAN+U", "program": "our DFT code", "energy_above_hull_meV_per_atom": 55, "magnetic_order": "antiferromagnetic"}, "run_times": {"this_property": ["Our DFT code, r²SCAN+U single point with density of states, 2 runs (40 atoms, 4×4×4 k-mesh, 8×8×8 k-mesh for the density of states, spin-polarised): 5.8 to 5.9 min each on 16 vCPUs (AMD EPYC).", "Of these, the runs added for the analysis of the shells (methods run: r²SCAN+U) used 95 vCPU-minutes.", "Of these, the runs added for the analysis of the band edges (methods run: r²SCAN+U) used 93 vCPU-minutes.", "A calculation may also rest on runs that weren't added for it."]}}